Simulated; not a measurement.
{"formula": "K2HgSnSe4", "space_group": "I-42m", "property": "refractive index and optical absorption", "method": {"name": "r²SCAN+rVV10 by independent particles, moved to HSE06's gap, without excitons, local fields, phonons or spin–orbit coupling", "program": "dft", "known_error": "In our tests on 54 crystals with direct gaps over 1.2 eV, it missed the refractive index measured below the gap by 3% on average, while Abbe numbers were about a quarter too high, and absorption near the edge was often only half the measured."}, "notes": ["If p, d or f levels of Hg form a band edge, spin–orbit coupling mixes them, which can shrink the spread between polarisations.", "The onsets share the error of HSE06's gap. In our tests on 150 semiconductors to which it gave 1 to 4 eV, HSE06 missed the measured gap by 0.3 eV on average, and was up to about 1 eV too narrow in ionic ones.", "The remaining notes are on the crystal's structure and ground state.", "The gap in r²SCAN+rVV10 is typically 20 to 30% too narrow, by our tests."], "caution": "Some of these results are doubtful; see the notes after them.", "values": {"refractive_index_at_long_wavelengths": 2.49, "electronic_permittivity": 6.22, "refractive_index_at_589_nm": 2.76, "refractive_index_at_589_nm_by_polarisation": {"across c": 2.64, "along c": 2.99}, "birefringence_at_long_wavelengths": 0.291, "birefringence_at_589_nm": 0.349, "abbe_number": null, "onset_of_direct_absorption_at_1_per_μm_eV": 2.51, "onset_above_band_gap_eV": 0.06, "onset_of_direct_absorption_at_10_per_μm_eV": 2.86, "direct_absorption_at_589_nm_per_μm": 0, "efficiency_of_an_ideal_solar_cell_0.5_μm_thick_by_direct_absorption_percent": 11.9}, "structure": {"cell": {"a": 8.007, "c": 6.995}, "sites": [["K", "4c", 0, 0.5, 0], ["Hg", "2a", 0, 0, 0], ["Sn", "2b", 0, 0, 0.5], ["Se", "8i", 0.1743, 0.1743, 0.2685]], "relaxed_in": "r²SCAN+rVV10", "starting_structure": "a calculated one from the Alexandria database"}, "ground_state": {"method": "r²SCAN+rVV10", "program": "dft", "energy_above_hull_meV_per_atom": 0, "magnetic_order": "none"}, "notes_on_the_results": {"notes": ["Every transition is moved up by 0.48 eV, which makes the least direct gap 2.47 eV, as in HSE06. The band gap in HSE06 is 2.44 eV, and without phonons nothing is absorbed between the two.", "The transition across r²SCAN+rVV10's least direct gap, at Γ, is allowed: its Kane energy 2|p|²/m is 3.64 eV, as a mean over polarisations (5.5 across c and 0.00 along c). That is summed over the 2 transitions within about 0.03 eV of the lowest.", "Some polarisation reaches 1 per μm at 2.49 eV, and at 2.79 eV all of them do, a spread of 0.30 eV. By axis, it is first reached at 2.49 eV across c and 2.79 eV along c.", "Up to 9 eV, the mean ε₂, smoothed by 0.1 eV, has peaks of 9.6 at 3.8 eV, 7.8 at 5.1 eV and 7.2 at 6.6 eV.", "The mean index rises by 0.3624 from 656 to 486 nm, for an Abbe number of 4.9, which doesn't count, since the crystal absorbs at or near those wavelengths.", "Sunlight (AM1.5G) offers 6.9 mA/cm² above the band gap of 2.44 eV, of which a film 500 nm thick on a mirror, with no reflection at its front, absorbs 6.0. With only the radiative loss of a perfect absorber with that gap, a film's efficiency would be 11.9%.", "Spin–orbit coupling, which is left out, narrows the least direct gap by 0.13 eV, and may move the onsets by as much.", "The remaining notes are on the crystal's structure and ground state.", "The crystal's relaxation began in space group C2 with 8 atoms in the primitive cell, and ended within 0.03 Å of the higher symmetry of space group I-42m."]}, "run_times": {"this_property": ["HSE06 single point with band energies (8 atoms, 45 k-points, bands at 12 k-points): 38 s on 16 vCPUs (Intel Xeon).", "r²SCAN+rVV10 single point with independent-particle optics (8 atoms, 72 k-points, 36-point k-mesh for the optics, 99 bands, k·p interpolation between the k-points): 39 s on 4 vCPUs (Intel Xeon).", "r²SCAN+rVV10 single point with independent-particle optics (8 atoms, 72 k-points, 1 k-point for the optics, 16 empty bands): 41 s on 4 vCPUs (Intel Xeon).", "Together these used 15 vCPU-minutes."]}}